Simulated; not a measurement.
{"formula": "CaYMn4Ge4", "space_group": "P4/mmm", "property": "Bader charges", "method": {"name": "r²SCAN, with Bader's analysis of the density", "program": "our DFT code", "known_error": "In our tests on over 100 crystals, our DFT code's and VASP's mean charges of an element differed by 0.01 e in the median, and by about 0.3 e at most, in perchlorates, where our DFT code's match a calculation with all the electrons."}, "notes": ["Sites are numbered by element in the order of the structure's list, and are given only where an element's atoms differ by 0.05 e or more.", "A Bader charge is not an oxidation state: in a salt it's usually smaller, and in an alloy it also counts how the atoms share the space.", "Our own script averages the atoms' charges, and gives any maximum of the density on a bond between two like atoms of a non-metal or metalloid to those atoms.", "Electrons between the atoms, as in an electride, count as an atom's unless the density has a maximum there.", "The remaining notes are on the crystal's structure and ground state.", "r²SCAN can give a metal moments that are too large, or that the real one lacks, and can choose the wrong order.", "r²SCAN's large moments on Mn made several metals' volumes over 5% too large in our tests."], "structure": {"cell": {"a": 4.118, "c": 10.899}, "sites": [["Ca", "1a", 0, 0, 0], ["Y", "1d", 0.5, 0.5, 0.5], ["Mn", "4i", 0, 0.5, 0.2553], ["Ge", "2g", 0, 0, 0.3864], ["Ge", "2h", 0.5, 0.5, 0.1207]], "relaxed_in": "r²SCAN", "starting_structure": "a calculated one, made by putting other elements into a structure from the Materials Project or the Crystallography Open Database and relaxing it with the learned potential PET-OMat"}, "values": {"mean_charges_e": {"Ca": 1.42, "Y": 1.7, "Mn": 0.42, "Ge": -1.2}, "charges_of_unlike_sites_e": {"Ge1": -1.25, "Ge2": -1.15}, "mean_basin_volumes_Å3": {"Ca": 14.0, "Y": 16.2, "Mn": 14.6, "Ge": 24.1}}, "ground_state": {"method": "r²SCAN", "program": "our DFT code", "energy_above_hull_meV_per_atom": 1, "magnetic_order": "antiferromagnetic"}, "run_times": {"this_property": ["Our DFT code, r²SCAN single point with Bader charges (20 atoms, 288 k-points, spin-polarised): 37 s on 16 vCPUs (AMD EPYC)."]}}